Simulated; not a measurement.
{"formula": "MnF2", "space_group": "P4_2/mnm", "property": "refractive index and optical absorption", "method": {"name": "r²SCAN+U by independent particles, moved to HSE06's gap, without excitons, local fields, phonons or spin–orbit coupling", "program": "dft", "known_error": "We have no test on magnets, and in our tests on 54 other crystals with direct gaps over 1.2 eV, it missed the refractive index measured below the gap by 3% on average."}, "notes": ["In a magnet one shift for all transitions is crude, and those within an ion's own shell, which colour many such crystals, are missing.", "The onsets share the error of HSE06's gap. We have no test on such salts of divalent manganese, and in our tests on ten ionic halides without moments, to which it gave 4 to 6 eV, HSE06 was 1.1 to 2.6 eV narrower than the measured band gap.", "The remaining notes are on the crystal's structure and ground state.", "In our tests on five chlorides and bromides, the gap in r²SCAN with a U was up to 1.5 eV too narrow. We have tested no fluoride, whose gap may be several eV too narrow.", "r²SCAN+U can choose the wrong magnetic order, or give one to a crystal that really has none."], "structure": {"cell": {"a": 4.887, "c": 3.319}, "sites": [["Mn", "2a", 0, 0, 0], ["F", "4f", 0.3051, 0.3051, 0]], "relaxed_in": "r²SCAN+U (U = 1.7 eV on Mn)", "starting_structure": "a measured one from the Crystallography Open Database"}, "values": {"refractive_index_at_long_wavelengths": 1.5, "electronic_permittivity": 2.24, "refractive_index_at_589_nm": 1.51, "refractive_index_at_589_nm_by_polarisation": {"across c": 1.5, "along c": 1.52}, "birefringence_at_long_wavelengths": 0.021, "birefringence_at_589_nm": 0.022, "abbe_number": 67, "onset_of_direct_absorption_at_1_per_μm_eV": 5.65, "onset_above_band_gap_eV": 0.84, "onset_of_direct_absorption_at_10_per_μm_eV": 6.99, "direct_absorption_at_589_nm_per_μm": 0, "efficiency_of_an_ideal_solar_cell_0.5_μm_thick_by_direct_absorption_percent": 0.0}, "measured": ["The measured electronic permittivity is 2.25, along c, from 5 to 300 K, by infrared reflectivity, on a single crystal (Schleck et al., arXiv:0910.3137, 2009).", "The measured birefringence is 0.029, for light of 632 nm (quoted by Liu, thesis, 2012).", "Measured: electronic permittivity 2.25 (rutile, single crystal, along c, infrared reflectivity).", "Measured: refractive index 1.476 (rutile, single crystal).", "Measured: refractive index 1.472 (at 589 nm, in the basal plane).", "Measured: refractive index 1.501 (at 589 nm, along c).", "Measured: refractive index 1.476 (at 632.8 nm, in the basal plane, immersion and refractometer).", "Measured: refractive index 1.4992 (at 632 nm, along c, 300 K).", "Measured: refractive index 1.4 (single crystal, at 6000 nm)."], "ground_state": {"method": "r²SCAN+U", "program": "dft", "energy_above_hull_meV_per_atom": 0, "magnetic_order": "antiferromagnetic"}, "notes_on_the_results": {"notes": ["Every transition is moved up by 1.15 eV, which makes the least direct gap 4.84 eV, as in HSE06. The band gap in HSE06 is 4.81 eV, and without phonons nothing is absorbed between the two.", "The transition across r²SCAN+U's least direct gap, at Γ, is forbidden or nearly so: its Kane energy 2|p|²/m is under 0.01 eV. No transition at that point up to 3.0 eV higher has a mean Kane energy of 1 eV.", "Direct absorption that is under 1 per μm, but can still matter in a thick piece, begins at the least direct gap of 4.84 eV.", "Some polarisation reaches 1 per μm at 5.56 eV, and at 5.71 eV all of them do, a spread of 0.15 eV. By axis, it is first reached at 5.71 eV across c and 5.56 eV along c.", "Up to 12 eV, the mean ε₂, smoothed, has peaks of 0.71 at 7.1 eV, 1.2 at 8.5 eV, 2.1 at 10.4 eV and 2.0 at 11.1 eV."]}, "run_times": {"this_property": ["HSE06 single point with band energies (6 atoms, 64 k-points, bands at 2 k-points, spin-polarised): 18 s on 16 vCPUs (Intel Xeon).", "r²SCAN+U single point with independent-particle optics, 2 runs (6 atoms, 448 k-points, spin-polarised): 36 s (1 k-point for the optics, 21 empty bands) and 4.0 min (29 empty bands) on 4 vCPUs (Intel Xeon).", "Together these used 23 vCPU-minutes."]}}